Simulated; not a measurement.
{"formula": "GdScO3", "space_group": "R-3c", "property": "relaxed structure and formation energy", "method": {"name": "r²SCAN", "program": "dft", "known_error": "On oxides and halides in our tests, it missed measured formation enthalpies by 0.07 eV per atom and volumes by 1% on average. Its competing phases and elements may have used any of our builds. Put on one zero, their energies agreed within 0.13 meV per atom in nine of ten, but about one magnetic run in fifty ended in another state."}, "notes": ["A learned potential took the relaxation's first steps, and DFT finished it. No distortion of lower symmetry was looked for, except any that an order of spins or orbitals brings, so the crystal may be unstable against one.", "The hull is built from a list of measured and predicted phases of these elements, in the same method. Most of those were relaxed by a learned potential and then loosely by DFT, which in a few left the potential's cell as it was.", "In our tests the cohesive energies of 22 transition metals missed by 0.4 eV per atom on average, and a compound carries its elements' errors in proportion.", "The formation energy is relative to ferromagnetic hcp Gd, hcp Sc (ferromagnetic in r²SCAN, unlike the real metal; the moments lower that metal by about 40 meV per Sc atom) and O₂ molecules.", "The gap in r²SCAN is typically 20 to 30% too narrow, by our tests.", "r²SCAN can choose the wrong magnetic order, or give one to a crystal that really has none."], "values": {"formation_energy_eV_per_atom": -3.725, "energy_above_hull_meV_per_atom": 76, "cohesive_energy_eV_per_atom": 7.04, "band_gap_eV": 4.27, "gap_is_direct": false, "least_direct_gap_eV": 4.33, "density_g_per_cm3": 6.58, "volume_Å3_per_atom": 12.62, "magnetic_order": "antiferromagnetic", "kind_of_order_is_decided_in_this_method": true, "net_moment_μB_per_formula_unit": 0.0, "dimensions_of_bonding": 3, "is_polar": false, "nearest_neighbours_Å": {"Sc–O": 2.08, "Gd–O": 2.23}, "neighbours": {"Gd": "9 O (3 at 2.23 and 6 at 2.86 Å) [3 more O at 3.44 Å]", "Sc": "6 O at 2.08 Å [ScO₆ octahedron, angles 87 to 93°]", "O": "2 Sc at 2.08 Å and 3 Gd (1 at 2.23 and 2 at 2.86 Å)"}, "shortest_distances_of_other_pairs_Å": {"Gd–Sc": 3.4, "Gd–Gd": 3.98, "Sc–Sc": 3.98}, "lowest_mixture_of_other_formulas": [{"formula": "Gd3ScO6", "space_group": "R-3", "share_of_atoms": 0.667, "formation_energy_eV_per_atom": -3.763, "structure_is_by_analogy": true}, {"formula": "Sc2O3", "space_group": "Ia-3", "share_of_atoms": 0.333, "formation_energy_eV_per_atom": -3.857, "structure_is_from": "the Materials Project"}], "energy_above_that_mixture_meV_per_atom": 70}, "measured": ["Measured on GdScO3 (perovskite, Pnma): density 6.638 g/cm³ (from unit-cell volume).", "Measured on GdScO3 (Pnma): volume 12.47 Å³/atom (diffraction)."], "structure": {"cell": {"a": 5.67, "c": 13.604}, "sites": [["Gd", "6a", 0, 0, 0.25], ["Sc", "6b", 0, 0, 0], ["O", "18e", 0.3932, 0, 0.25]], "relaxed_in": "r²SCAN", "before_relaxation": {"source": "a calculated one from the Open Quantum Materials Database", "space_group": "R-3c", "cell": {"a": 5.663, "c": 13.576}, "sites": [["Gd", "6a", 0, 0, 0.25], ["Sc", "6b", 0, 0, 0], ["O", "18e", 0.3917, 0, 0.25]]}}, "notes_on_the_results": {"notes": ["Through its 9 O, Gd shares faces with 2 Sc, edges with 6 Gd and 6 Sc, and corners with 6 Gd. Through its 6 O, Sc shares faces with 2 Gd, edges with 6 Gd, and corners with 6 Sc (Sc–O–Sc 146°).", "The crystal lies 76 meV per atom above another structure of this formula, a measured one (COD 1539552) in space group Pnma. That structure has a formation energy of −3.801 eV per atom and 12.5 Å³ per atom, and is listed with 20 atoms in its primitive cell. On its own mesh of k-points, that structure's gap is 4.6 eV in r²SCAN (a full calculation may find another magnetic order, and a gap that differs by about 1 eV).", "The band gap is indirect, from Γ to the zone-boundary point k = (0, 0.5, 1). The least direct gap lies at Γ. Here k is in the reciprocal axes of the conventional cell."]}, "run_times": {"relaxation_and_ground_state": ["The learned potential PET-OMat, first guess at the structure, which DFT may not use (10 atoms): 7 s on 4 vCPUs (Intel Xeon).", "r²SCAN single point, 8 runs (spin-polarised): from 7 s (10 atoms, 4×4×4 k-mesh, light settings) to 22 s (10 atoms, 7×7×7 k-mesh) on 4 vCPUs (AMD EPYC), summing to 2.1 min.", "r²SCAN single point (20 atoms, 32 k-points, spin-polarised, light settings): 8 s on 16 vCPUs (AMD EPYC).", "r²SCAN relaxation (10 atoms, 4×4×4 k-mesh, spin-polarised, 5 steps): 12 s on 4 vCPUs (AMD EPYC).", "r²SCAN single point with band energies (10 atoms, 7×7×7 k-mesh, bands at 61 k-points, spin-polarised): 15 s on 16 vCPUs (AMD EPYC).", "r²SCAN single point with band energies (10 atoms, 7×7×7 k-mesh, bands at 9 k-points, spin-polarised): 21 s on 4 vCPUs (AMD EPYC).", "Together these used 17 vCPU-minutes."]}}